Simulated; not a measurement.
{"material": "amorphous SiO₂/largely crystalline HfO₂ with an oxide layer of 75% Ta and 25% Al", "family": "dipole layers between amorphous silica and largely crystalline hafnia", "design": {"dopant": "Al", "codopant": "Ta", "share": 75}, "added_cations_1e14_per_cm2": {"Al": 1.81, "Ta": 5.44}, "method": "Learned potentials made this structure. NEP89 quenched the two films, and PET-MAD relaxed them, and then, with every mass set to 25 u, melted the middle of the stack at 5000 K, held it at 3200 K for 4.5 ps, cooled it to 1400 K in 9 ps and then to 100 K, and relaxed it. r²SCAN at 500 eV (PAW, Γ point, dipole correction) then relaxed it for up to 12 steps, towards 0.12 eV/Å. Atoms tagged 0 stayed where the potentials put them, and those tagged 2 moved as one body. The undoped stacks' and crystalline oxides' values were calculated beforehand in the DFT code, with the same PAW files. A threshold shift is the vacuum step of a blank, which is the same stack with a layer of HfO₂, less this stack's.", "check_against_measurements": "This method missed its check: for six elements, differences between mean shifts were 0.32 V off, where 0.25 was allowed and predicting no change gives 0.44. That supports a large change's direction, and not its size. The other quantities are unchecked. Measured with Al alone, in other stacks: +40 mV for each 10¹⁴/cm² (Suarez-Segovia et al., IEEE Electron Device Letters), and +0.12 V for 0.56 nm of its oxide (Zheng et al., IEEE Transactions on Electron Devices, 2022).", "limits": "There is no silicon channel, gate metal or fixed charge, and the layer was put at the interface by hand. The potentials have no explicit long-range electrostatics. PET-MAD's energies favour large dipoles more than r²SCAN's do, so it probably exaggerates differences between layers. The slab's free faces can set its gap. The melt's height is fixed by an assumed volume for each oxide, which the added thickness mostly repeats.", "note": "This is one small glass. Its step scatters from glass to glass by 0.6 to 1.2 V, depending on the layer, so only the mean of many is a prediction. A state's shares are as the DFT code divides it among the atoms, and another division would give other shares.", "zero_of_the_shifts": "The blank only adds HfO₂ to HfO₂, which should shift nothing, yet its vacuum step lies 0.26 ± 0.05 V from that of the stack with no layer, for an unknown cause. So the zero of these shifts is unsure by about that much, and those from the blank were mostly more negative than the measured ones.", "threshold_shift_of_all_cells_V": {"mean": 0.017, "standard_error": 0.079, "cells": 126, "mean_from_the_stack_with_no_layer": 0.278}, "r2SCAN": {"vacuum_step_hafnia_less_silica_eV": -2.138, "slab_gap_eV": 3.827, "highest_filled_state_shares": {"Si": 0.02, "O": 0.96, "Hf": 0.0, "Al": 0.02, "Ta": 0.0}, "lowest_empty_state_shares": {"Si": 0.01, "O": 0.35, "Hf": 0.05, "Al": 0.0, "Ta": 0.59}, "threshold_shift_V": 1.517, "largest_force_left_eV_per_angstrom": 0.12, "dopants": {"Al": {"effective_coordination_number": 3.89, "oxygen_bond_angstrom": 1.739, "share_of_its_oxygens_on_Si": 0.62, "share_of_its_oxygens_on_Hf": 0.0}, "Ta": {"effective_coordination_number": 4.62, "oxygen_bond_angstrom": 1.917, "share_of_its_oxygens_on_Si": 0.28, "share_of_its_oxygens_on_Hf": 0.48}}, "Si_O_Si_bridges": 42, "oxygens_on_one_Si": 12, "O_O_bonds": 0}, "structure_from_the_learned_potentials": {"cell_angstrom": [10.5, 10.5, 30.0], "elements": "Si O O Si Si O O O O Si O O O Si O Si O Si O O O O Si O Si Si Si Si O O Si O O O Si Si Si Si O O O O Si O O O Si O O O O O O O O Si O O O O O O O O O Si O Si O Si O Si O O O Hf O O Hf O Hf Hf Hf O O Hf Hf O Hf O O O Hf O Hf O O O O O Hf Hf O O Hf O Hf O O O O O O Hf Hf O O Hf O O O O O Hf O Hf O O O Hf O Hf O O O Hf Hf O O Hf O O O O O O O O O O Al O O O O Ta O Ta O O Al O Ta O O O Ta O Ta Ta", "tags": "01111010111010101101110001110011001101001000010100111111110111100010000121221121212121122221121111212221221111211112212212112222221221121211212111111111111111111111111111", "positions_angstrom": [[6.169, 8.598, 8.711], [1.026, 7.303, 11.529], [9.767, 3.154, 9.907], [9.8, 9.99, 11.192], [8.262, 3.974, 13.271], [3.147, 6.063, 6.951], [3.223, 6.03, 11.502], [7.966, 6.501, 6.208], [5.397, 8.076, 10.029], [7.73, 9.452, 13.219], [0.516, 9.299, 16.013], [3.481, 0.656, 8.371], [7.399, 2.671, 12.958], [1.668, 5.991, 7.642], [9.084, 10.135, 12.616], [1.436, 3.488, 6.342], [3.408, 7.022, 14.153], [1.607, 8.668, 12.174], [7.749, 8.847, 8.902], [0.429, 2.497, 12.206], [4.948, 1.263, 10.395], [3.23, 8.571, 12.069], [9.06, 3.06, 6.688], [9.16, 4.525, 7.332], [2.323, 1.757, 8.559], [10.379, 3.729, 11.284], [4.063, 3.103, 13.561], [1.805, 6.161, 10.702], [2.502, 4.258, 5.329], [5.231, 5.897, 5.551], [8.591, 7.699, 9.675], [9.938, 1.219, 16.283], [0.892, 1.212, 9.08], [1.892, 6.64, 9.121], [6.329, 7.764, 11.327], [0.77, 0.42, 15.811], [6.396, 6.218, 6.695], [3.841, 7.116, 12.552], [6.425, 4.864, 7.632], [9.197, 1.808, 7.721], [3.616, 9.728, 15.022], [5.918, 7.503, 7.551], [6.14, 3.351, 7.056], [2.119, 2.193, 7.006], [5.834, 2.175, 8.125], [2.914, 2.759, 9.717], [3.899, 4.96, 5.979], [2.459, 2.955, 13.893], [10.445, 3.09, 5.748], [4.702, 3.563, 6.306], [9.238, 6.524, 15.77], [2.73, 1.291, 11.974], [1.034, 4.767, 10.866], [1.277, 8.557, 13.771], [5.444, 6.993, 12.439], [3.74, 2.167, 11.016], [4.246, 3.397, 11.962], [9.221, 0.61, 10.182], [7.493, 2.953, 6.173], [2.525, 4.353, 17.144], [7.598, 6.918, 10.721], [9.644, 8.548, 10.498], [0.903, 9.973, 11.541], [9.209, 6.753, 8.539], [0.376, 6.528, 6.721], [5.028, 0.92, 8.79], [8.058, 8.031, 13.844], [9.854, 1.72, 9.204], [5.696, 10.062, 8.29], [9.309, 6.097, 7.091], [1.32, 4.409, 7.702], [1.626, 1.825, 13.07], [7.385, 10.162, 22.853], [0.223, 8.798, 18.81], [2.132, 2.427, 24.619], [5.636, 3.798, 23.143], [2.884, 8.957, 17.309], [10.273, 6.382, 18.462], [3.887, 6.382, 24.246], [2.25, 8.735, 20.539], [2.135, 3.797, 23.146], [5.731, 10.065, 19.408], [9.135, 9.049, 23.146], [7.395, 0.796, 19.014], [5.638, 5.237, 24.669], [7.366, 2.191, 20.585], [0.307, 7.417, 20.395], [7.384, 7.637, 22.662], [0.387, 6.384, 24.246], [0.382, 7.636, 22.662], [9.135, 7.678, 24.619], [8.468, 8.558, 17.202], [1.873, 10.137, 18.912], [5.637, 10.487, 24.669], [2.272, 4.587, 19.186], [4.88, 1.779, 13.904], [5.741, 9.736, 17.174], [9.137, 3.525, 20.976], [2.132, 7.677, 24.621], [0.184, 0.823, 18.952], [2.134, 9.048, 23.147], [7.387, 6.383, 24.245], [3.88, 7.636, 22.663], [9.401, 3.497, 14.435], [0.385, 1.134, 24.244], [0.385, 10.161, 22.855], [0.349, 2.188, 20.544], [3.952, 3.288, 19.052], [2.083, 0.964, 20.541], [6.793, 9.191, 11.898], [0.381, 2.385, 22.659], [5.524, 8.811, 21.07], [9.005, 4.075, 17.258], [9.102, 4.728, 19.174], [7.347, 7.317, 20.643], [9.135, 10.487, 24.669], [3.879, 2.385, 22.66], [5.603, 4.749, 19.36], [0.387, 4.913, 22.856], [2.136, 10.486, 24.67], [2.197, 3.461, 20.982], [5.633, 2.428, 24.615], [3.876, 5.852, 19.129], [3.944, 7.378, 20.437], [2.138, 5.235, 24.671], [3.886, 1.134, 24.244], [9.132, 2.428, 24.615], [3.886, 4.912, 22.856], [5.633, 7.678, 24.617], [9.136, 3.799, 23.143], [7.413, 8.833, 19.323], [7.386, 1.135, 24.242], [3.885, 10.161, 22.856], [9.109, 1.016, 20.892], [4.366, 1.856, 16.583], [5.635, 9.049, 23.145], [3.834, 2.018, 20.595], [7.381, 2.388, 22.659], [5.586, 3.497, 21.034], [9.071, 10.144, 19.422], [9.136, 5.237, 24.669], [9.235, 8.815, 21.01], [7.386, 4.914, 22.854], [5.686, 6.197, 20.871], [1.423, 6.928, 16.284], [1.098, 0.821, 14.258], [7.041, 10.476, 14.216], [5.507, 4.592, 17.311], [5.06, 8.059, 18.799], [1.846, 6.175, 20.444], [7.745, 6.633, 14.753], [9.19, 4.486, 12.05], [0.388, 3.702, 19.15], [7.126, 2.288, 15.7], [7.347, 3.653, 19.206], [4.144, 3.735, 16.489], [1.983, 0.735, 16.883], [4.005, 10.478, 16.671], [4.446, 4.233, 14.685], [7.451, 5.164, 13.94], [6.581, 1.622, 14.088], [6.448, 7.036, 15.943], [2.36, 8.184, 15.25], [5.596, 1.007, 20.817], [7.179, 6.303, 18.705], [3.894, 0.336, 18.853], [8.855, 2.752, 16.018], [9.076, 6.238, 20.668], [6.669, 7.88, 17.526], [10.18, 7.557, 16.911]]}, "structure_after_r2SCAN": {"cell_angstrom": [10.5, 10.5, 30.0], "elements": "Si O O Si Si O O O O Si O O O Si O Si O Si O O O O Si O Si Si Si Si O O Si O O O Si Si Si Si O O O O Si O O O Si O O O O O O O O Si O O O O O O O O O Si O Si O Si O Si O O O Hf O O Hf O Hf Hf Hf O O Hf Hf O Hf O O O Hf O Hf O O O O O Hf Hf O O Hf O Hf O O O O O O Hf Hf O O Hf O O O O O Hf O Hf O O O Hf O Hf O O O Hf Hf O O Hf O O O O O O O O O O Al O O O O Ta O Ta O O Al O Ta O O O Ta O Ta Ta", "tags": "01111010111010101101110001110011001101001000010100111111110111100010000121221121212121122221121111212221221111211112212212112222221221121211212111111111111111111111111111", "positions_angstrom": [[6.169, 8.598, 8.711], [1.124, 7.352, 11.562], [9.819, 3.163, 9.916], [9.9, 10.009, 11.128], [8.415, 4.15, 13.276], [3.147, 6.063, 6.951], [3.32, 6.109, 11.49], [7.966, 6.501, 6.208], [5.458, 8.096, 10.066], [7.848, 9.595, 13.19], [0.687, 9.502, 16.015], [3.481, 0.656, 8.371], [7.516, 2.877, 12.956], [1.668, 5.991, 7.642], [9.238, 10.17, 12.574], [1.436, 3.488, 6.342], [3.508, 7.172, 14.129], [1.711, 8.751, 12.126], [7.749, 8.847, 8.902], [0.505, 2.584, 12.22], [4.967, 1.271, 10.393], [3.332, 8.657, 12.012], [9.06, 3.06, 6.688], [9.16, 4.525, 7.332], [2.323, 1.757, 8.559], [10.46, 3.786, 11.259], [4.184, 3.24, 13.529], [1.88, 6.205, 10.709], [2.502, 4.258, 5.329], [5.231, 5.897, 5.551], [8.64, 7.734, 9.661], [10.071, 1.402, 16.327], [0.892, 1.212, 9.08], [1.892, 6.64, 9.121], [6.427, 7.853, 11.353], [0.912, 0.627, 15.844], [6.396, 6.218, 6.695], [3.94, 7.211, 12.518], [6.425, 4.864, 7.632], [9.197, 1.808, 7.721], [3.787, 9.891, 15.036], [5.918, 7.503, 7.551], [6.14, 3.351, 7.056], [2.119, 2.193, 7.006], [5.834, 2.175, 8.125], [2.926, 2.762, 9.713], [3.899, 4.96, 5.979], [2.579, 3.112, 13.872], [10.445, 3.09, 5.748], [4.702, 3.563, 6.306], [9.43, 6.764, 15.801], [2.805, 1.367, 12.016], [1.147, 4.793, 10.866], [1.409, 8.737, 13.74], [5.541, 7.092, 12.47], [3.788, 2.212, 11.006], [4.328, 3.459, 11.913], [9.218, 0.616, 10.172], [7.493, 2.953, 6.173], [2.708, 4.589, 17.122], [7.697, 6.999, 10.78], [9.755, 8.581, 10.404], [1.011, 10.021, 11.435], [9.209, 6.753, 8.539], [0.376, 6.528, 6.721], [5.028, 0.92, 8.79], [8.163, 8.198, 13.86], [9.854, 1.72, 9.204], [5.696, 10.062, 8.29], [9.309, 6.097, 7.091], [1.32, 4.409, 7.702], [1.724, 1.972, 13.087], [7.565, 10.4, 22.846], [0.423, 9.025, 18.812], [2.311, 2.665, 24.611], [5.815, 4.036, 23.136], [3.068, 9.207, 17.377], [10.474, 6.603, 18.482], [4.067, 6.62, 24.239], [2.429, 8.987, 20.584], [2.315, 4.035, 23.138], [5.907, 10.312, 19.415], [9.314, 9.286, 23.138], [7.577, 1.036, 19.014], [5.817, 5.474, 24.662], [7.546, 2.428, 20.578], [0.482, 7.647, 20.399], [7.563, 7.874, 22.654], [0.567, 6.621, 24.239], [0.562, 7.873, 22.654], [9.314, 7.916, 24.612], [8.681, 8.822, 17.252], [2.066, 10.373, 18.953], [5.816, 10.725, 24.661], [2.456, 4.837, 19.157], [5.018, 1.937, 13.912], [5.924, 9.975, 17.179], [9.32, 3.767, 20.973], [2.312, 7.915, 24.614], [0.38, 1.055, 18.97], [2.314, 9.285, 23.14], [7.566, 6.621, 24.238], [4.059, 7.873, 22.655], [9.561, 3.659, 14.432], [0.565, 1.372, 24.236], [0.565, 10.399, 22.848], [0.536, 2.427, 20.54], [4.129, 3.537, 19.037], [2.27, 1.219, 20.563], [6.879, 9.296, 11.899], [0.561, 2.623, 22.652], [5.696, 9.052, 21.071], [9.168, 4.287, 17.254], [9.292, 4.956, 19.162], [7.512, 7.542, 20.637], [9.315, 10.724, 24.662], [4.058, 2.623, 22.652], [5.778, 4.986, 19.32], [0.566, 5.15, 22.849], [2.315, 10.724, 24.662], [2.387, 3.716, 20.971], [5.812, 2.666, 24.607], [4.059, 6.099, 19.105], [4.125, 7.608, 20.427], [2.318, 5.473, 24.663], [4.065, 1.372, 24.237], [9.312, 2.666, 24.608], [4.065, 5.149, 22.848], [5.812, 7.916, 24.61], [9.315, 4.037, 23.136], [7.591, 9.077, 19.352], [7.566, 1.372, 24.235], [4.064, 10.399, 22.848], [9.288, 1.26, 20.881], [4.512, 2.063, 16.597], [5.814, 9.287, 23.137], [4.025, 2.269, 20.582], [7.56, 2.625, 22.651], [5.756, 3.738, 21.019], [9.256, 10.377, 19.411], [9.316, 5.475, 24.662], [9.434, 9.064, 21.004], [7.566, 5.152, 22.846], [5.857, 6.425, 20.86], [1.623, 7.17, 16.321], [1.212, 0.989, 14.288], [7.218, 10.676, 14.165], [5.674, 4.802, 17.272], [5.257, 8.295, 18.811], [2.041, 6.43, 20.431], [7.935, 6.818, 14.796], [9.319, 4.618, 12.024], [0.573, 3.934, 19.146], [7.28, 2.484, 15.689], [7.529, 3.897, 19.212], [4.309, 3.938, 16.455], [2.139, 0.959, 16.885], [4.161, 10.679, 16.684], [4.573, 4.402, 14.628], [7.653, 5.353, 13.98], [6.727, 1.811, 14.08], [6.652, 7.243, 15.984], [2.514, 8.386, 15.198], [5.783, 1.248, 20.83], [7.356, 6.549, 18.702], [4.081, 0.603, 18.873], [9.004, 2.945, 16.023], [9.247, 6.475, 20.666], [6.872, 8.142, 17.533], [10.387, 7.791, 16.936]]}, "run_times": ["melt and quench of 2 cells with the learned potential PET-MAD, 64 runs (170 atoms): 2,696 to 5,265 s each on 4 vCPUs (AMD EPYC, Intel Xeon).", "r²SCAN relaxation, 128 runs (170 atoms): 122 to 1,030 s each on 16 vCPUs (AMD EPYC, Intel Xeon).", "HSE06 single point, 4 runs (170 atoms): 577 to 1,175 s each on 16 vCPUs (Intel Xeon)."]}